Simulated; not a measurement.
{"formula": "Lu3Ru2Ge3", "space_group": "Cmcm", "property": "plasma frequency and Fermi velocity", "method": {"name": "r²SCAN", "program": "The DFT code and BoltzTraP2 26.3.1", "known_error": "In our tests on 28 metals, its plasma frequencies missed the measured ones by 13% in the median and were mostly too high, most of all in the magnets Fe and FeSn, at 1.7 and 2.6 times the measured."}, "notes": ["BoltzTraP2 interpolated the bands from 949 irreducible k-points. The sums over the Fermi surface are at 300 K, without spin–orbit coupling. The plasma frequency is Drude's, unscreened. All electrons are taken to have one mean free path λ, which isn't calculated. Correlations that make electrons heavier are left out."], "structure": {"cell": {"a": 4.2, "b": 10.581, "c": 13.638}, "sites": [["Lu", "4c", 0, 0.1482, 0.25], ["Lu", "8f", 0, 0.4223, 0.113], ["Ru", "8f", 0, 0.2873, 0.583], ["Ge", "4c", 0, 0.8398, 0.25], ["Ge", "8f", 0, 0.1143, 0.0408]], "relaxed_in": "r²SCAN", "starting_structure": "a calculated one from the Materials Project"}, "values": {"plasma_frequency_eV": 2.3, "rms_fermi_velocity_1e5_m_per_s": 3.4, "resistivity_times_mean_free_path_1e-16_ohm_m2": 33.3, "lowest_plasma_frequency_eV": 1.71, "highest_plasma_frequency_eV": 2.98, "resistivity_times_mean_free_path_along_best_axis_1e-16_ohm_m2": 21.0, "resistivity_times_mean_free_path_along_worst_axis_1e-16_ohm_m2": 55.6}, "ground_state": {"method": "r²SCAN", "program": "dft", "energy_above_hull_meV_per_atom": 0, "magnetic_order": "none"}, "notes_on_the_results": {"notes": ["The plasma frequency is 2.98 eV along a, 2.01 along b and 1.71 along c, with a root mean square of 2.30. On their own k-mesh, these sums have 0.33 states per eV and atom at the Fermi level.", "The resistivity times λ is 21.0 × 10⁻¹⁶ Ω m² along a, 40.8 along b and 55.6 along c, with a harmonic mean of 33.3."]}, "run_times": {"this_property": ["r²SCAN single point with band energies, 8 runs (16 atoms, 180 k-points): from 19 s (bands at 60 k-points) to 67 s (bands at 320 k-points) on 16 vCPUs (AMD EPYC), summing to 6.6 min.", "BoltzTraP2, band interpolation and Boltzmann transport, 4 runs (16 atoms, 8 bands): from 3 s (60 irreducible k-points) to 7 s (949 irreducible k-points) on 4 vCPUs (AMD EPYC), summing to 16 s.", "Together these used 1.8 vCPU-hours."]}}